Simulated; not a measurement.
{"formula": "LaAg2Br5", "space_group": "C2/c", "property": "Bader charges", "method": {"name": "r²SCAN+rVV10, with Bader's analysis of the density", "program": "our DFT code", "known_error": "In our tests on over 100 crystals, our DFT code's and VASP's mean charges of an element differed by 0.01 e in the median, and by about 0.3 e at most, in perchlorates, where our DFT code's match a calculation with all the electrons."}, "notes": ["Sites are numbered by element in the order of the structure's list, and are given only where an element's atoms differ by 0.05 e or more.", "A Bader charge is not an oxidation state: in a salt it's usually smaller, and in an alloy it also counts how the atoms share the space.", "Our own script averages the atoms' charges, and gives any maximum of the density on a bond between two like atoms of a non-metal or metalloid to those atoms.", "The remaining notes are on the crystal's structure and ground state.", "r²SCAN+rVV10 puts Cu's and Ag's filled d levels too high, so such a compound's gap is typically 1 to 2 eV too narrow, and can close."], "caution": "The crystal's structure or ground state is in some doubt; see the notes after the results.", "structure": {"cell": {"a": 13.67, "b": 7.312, "c": 10.566, "beta": 112.76}, "sites": [["Ag", "8f", 0.1132, 0.4545, 0.1863], ["La", "4a", 0, 0, 0], ["Br", "4e", 0, 0.8129, 0.25], ["Br", "8f", 0.0967, 0.3383, 0.4469], ["Br", "8f", 0.2115, 0.147, 0.1473]], "relaxed_in": "r²SCAN+rVV10", "starting_structure": "a calculated one from the Alexandria database"}, "values": {"mean_charges_e": {"Ag": 0.52, "La": 2.01, "Br": -0.61}, "charges_of_unlike_sites_e": {"Br1": -0.68, "Br2": -0.59, "Br3": -0.59}, "mean_basin_volumes_Å3": {"Ag": 20.5, "La": 21.7, "Br": 35.9}}, "ground_state": {"method": "r²SCAN+rVV10", "program": "our DFT code", "energy_above_hull_meV_per_atom": 78, "magnetic_order": "none"}, "notes_on_the_results": {"notes": ["The remaining notes are on the crystal's structure and ground state.", "The crystal's relaxation moved far from the starting structure."]}, "run_times": {"this_property": ["Our DFT code, r²SCAN+rVV10 single point with Bader charges (16 atoms, 100 k-points): 22 s on 16 vCPUs (Intel Xeon)."]}}